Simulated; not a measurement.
{"fragment": "Si3H8", "formula": "Si3H8", "covered_by": "F*, 21 in the cell, or 15.4 a nm²", "face": "C54-TiSi₂(111)", "about": "Part of a network of reactions for the thermal atomic layer deposition of TiSi2 on itself. The slab was cut from the crystal at rev-vdW-DF2's lattice (a = 4.805, b = 8.267, c = 8.541 Å), and is 6.9 Å thick, with its lowest 42% of atoms held and Si outermost. In rev-vdW-DF2 it had the lowest surface energy of 26 endings of 9 low-index faces that aren't polar, each in its smallest cell, at chemical potentials midway between those of the film's equilibria with its two neighbouring solids. In rev-vdW-DF2's tests of this slab with Cl, CO and an adatom, a finer k-mesh than the energies' moved an energy of adsorption by up to 0.01 eV (1.1%), a wider cell (where the site was the same) by 0.006 eV (0.5%), and more held layers by 0.04 eV (3.5%), where the percentages are of those energies' mean size. The film is taken to be this form of the crystal, though it may grow in another, or be amorphous.", "method": "Plane-wave PAW DFT in our DFT code. rev-vdW-DF2 made the structures and vibrations, from starts that learned potentials proposed, and r²SCAN+rVV10, optB88-vdW and RPBE are single points on those structures. optB88-vdW is close kin to rev-vdW-DF2, so their agreement shows little. RPBE has no dispersion, so it binds large fragments too weakly, to the slab and to each other. A star marks what is adsorbed. Energies are electronic, with no zero-point energy unless they say so. PET-MAD ran with D3 dispersion. The slab is Ti24Si48, with its lowest 30 atoms held, in a cell of 1.36 nm² by 25 Å, with a dipole correction. Its k-mesh is 2×2 shifted for structures and 3×3 for energies, which are extrapolated from a Gaussian smearing of 0.2 eV. Each energy had a search for lower electronic states. rev-vdW-DF2's also tested for a magnet, and the other methods have spin only where it found one. In a bond or a structure the slab's atoms are marked (s) and the layer's (l), and z is from the slab's highest atom under the layer alone. Atoms count as bonded within 1.22 times the sum of their covalent radii plus 0.1 Å, and hollows of different stacking aren't told apart. Wavenumbers are with the slab held still, so by the reduced mass the stretch of a bond to one of its atoms is too low, by up to about half where that atom is much the lighter. The layer is held still too, so the stretch of a heavy atom's bond to one of its light atoms can be several times too low. The layer's copies are spectators, and whatever the equation names is added to them. Every structure has that same count, which stay whole on the slab but are arranged anew, and its energy is taken against the layer alone, as its own search arranged it, which needn't be the lowest way. What is added can squeeze the spectators into the rest of a small cell, which can cost more than on a wide face at this coverage. Only a metal atom that is added, bare or in a complex, may bond to spectators, and not if one of its ligands is their like. Any other bond to one counts as another species, and so as another step. Whether such a layer would form, or last at a process's temperature, isn't tested here.", "the_layer_alone_in_rev-vdW-DF2": {"copies_by_their_bonds": {"F to 1 Si and 1 Ti": 11, "F to 1 Si": 9, "F to 2 Ti": 1}, "it_rebuilds_the_face": "It moves atoms of the slab by up to about 1.7 Å."}, "known_errors": ["Against 9 binding energies of H, O and small molecules on Ru, Rh and Ir, derived from measurements, the mean absolute error was 0.33 eV (29% of the mean size) in rev-vdW-DF2, 0.49 (43%) in r²SCAN+rVV10, 0.33 (29%) in optB88-vdW and 0.29 (25%) in RPBE. In rev-vdW-DF2, all of them were too strong. RPBE's error is mostly that of NH₃ and two alkanes, which it binds too weakly or not at all. In rev-vdW-DF2, 7 differences between them of over 0.2 eV (0.61 on average) were 25% off, and 100% had the right sign. So rev-vdW-DF2 missed our pass mark (0.2 eV and 25%, with differences under 50% off and 85% right in sign). Trends between faces are barely tested. No measured case had a halogen, a precursor or a large ligand, or was on Mo or a compound.", "That check is of clean faces. Among spectators only two values were checked, water's binding among O on Ru and CO's barrier to burning among O on Rh (with 0.44 of a layer, against the measured 0.5), and the mean absolute error was 0.18 eV (20% of the mean size) in rev-vdW-DF2, 0.33 (37%) in r²SCAN+rVV10, 0.18 (21%) in optB88-vdW and 0.27 (30%) in RPBE. These are too few for a pass.", "A lower arrangement may exist. A fragment that is no step's reactant has seldom had such a start.", "Of 161 random states and tops on covered faces, a search twice as long from another seed found one lower by over 0.1 eV for 29 (18%), by 1.12 eV at most, and only a higher one for 25. It found one for 1 of the 2 that had none.", "In 14 random cases with no spin in the narrower cells, VASP's r²SCAN+rVV10 gave the saddles' heights over their two ends within 0.008 eV of this program's on average (1.0% of their mean size), and 0.04 eV at worst."], "search": "The learned potential PET-MAD relaxed 112 starts, and then 96 changes to the lowest. The starts brought the free molecule down onto the layer or into a hole in it, or took its poses from the clean face, so a lower form may lie behind a barrier. Some were set aside, as one of the slab's atoms left its site (23 starts); it broke up (20 starts); a spectator rose out of contact with the slab (1 start). Another learned potential relaxed the lowest again. DFT relaxed 5 of the proposed structures.", "reaction": "Si3H8(g) → Si3H8*", "its_energy_eV": {"covered": {"rev-vdW-DF2": -0.32, "r²SCAN+rVV10": -0.32, "optB88-vdW": -0.47, "RPBE": 0.15, "range": "0.62 eV, 197% of their mean size (0.15 eV without RPBE)", "signs": "differ, but only by RPBE's"}, "clean": {"rev-vdW-DF2": -0.8, "r²SCAN+rVV10": -0.82, "optB88-vdW": -0.7, "RPBE": 0.42}}, "rise_from_the_clean_face_eV": {"rev-vdW-DF2": 0.49, "r²SCAN+rVV10": 0.5, "optB88-vdW": 0.24, "RPBE": -0.27, "range": "0.77 eV, 205% of their mean size (0.26 eV without RPBE)", "signs": "differ, but only by RPBE's"}, "in_rev-vdW-DF2": {"bonded": "it lies clear of the slab", "bonded_on_the_clean_face": "Si to 1 Si and 1 Ti; H to 1 Si and 1 Ti; H to 1 Ti", "bonds_to_the_slab_Å": "none, and the nearest contact is 3.65 Å", "own_bonds_Å": {"Si1–H2": 1.49, "Si1–H3": 1.49, "Si1–H4": 1.49, "Si1–Si5": 2.35, "Si5–H6": 1.5, "Si5–H7": 1.5, "Si5–Si8": 2.35, "Si8–H9": 1.49, "Si8–H10": 1.49, "Si8–H11": 1.49}, "bader_charge_e": 0.04, "bader_charges_e": {"Si1": 1.95, "Si5": 1.27, "Si8": 1.95}, "work_function_eV": {"the_layer_alone": 6.24, "with_it": 6.24}, "wavenumbers_cm-1": "27 29 41 49 62 85 100 138 164 322 377 407 416 448 547 576 681 686 841 859 900 914 918 920 926 2128 2135 2146 2150 2156 2160 2165 2169", "to_the_nearest_spectators_Å": ["H11–F(l) 2.72", "H4–F(l) 2.76", "H7–F(l) 2.86"], "structure_Å": "Si1 0.00 0.00 3.39; H2 0.68 0.55 4.60; H3 -1.36 0.62 3.27; H4 0.80 0.39 2.19; Si5 -0.10 -2.34 3.56; H6 -0.81 -2.72 4.82; H7 -0.87 -2.92 2.41; Si8 2.08 -3.22 3.60; H9 2.08 -4.71 3.66; H10 2.80 -2.68 4.79; H11 2.82 -2.78 2.38; F(l) 3.64 -0.82 0.68; F(l) 1.33 -0.70 -0.30; F(l) -0.11 -2.74 -0.34"}, "notes": ["Si3H8* is bound differently on the clean face (Si to 1 Si and 1 Ti; H to 1 Si and 1 Ti; H to 1 Ti), so the two faces' values are of unlike states."], "doubts": ["Some of these results are doubtful; see the notes after them."], "notes_on_the_results": {"doubts": ["Si3H8*, with the layer, moves an atom of the slab by about 2.11 Å, so it doesn't simply lie on the face as that was cut.", "In rev-vdW-DF2 3 of 5 starts of Si3H8* didn't stay as they were. The lowest of those moved an atom of the surface by 2.7 Å, 0.34 eV below the given state, which may be short-lived.", "On PET-MAD 36 of 112 starts of Si3H8* broke up, so it may split where it reaches the slab, as most of those starts put it in a ready hole in the layer. Its state is only the lowest that stayed whole.", "In rev-vdW-DF2 2 of 5 starts of Si3H8* on the clean face didn't stay as they were. The lowest of those became SiH3SiHSiH3* + H*, 0.03 eV above the given state, which may be short-lived.", "On PET-MAD 20 of 112 starts of Si3H8* on the clean face broke up, so it may split as it lands. Its state is only the lowest that stayed whole."]}, "run_times": ["a search for a fragment's layers with the learned potential PET-MAD (102 atoms): 4,499 s on 16 vCPUs (AMD EPYC).", "anneals by molecular dynamics, and relaxations with a learned potential, and not DFT (93 atoms): 82 s on one shared H100.", "relaxations with a learned potential, and not DFT, 2 runs (93 to 104 atoms): 2 to 4 s each on one shared H100.", "rev-vdW-DF2 relaxation of a slab in our DFT code, 10 runs (93 to 104 atoms): 66 to 311 s each on 16 vCPUs (AMD EPYC, Intel Xeon).", "rev-vdW-DF2 single point on a slab in our DFT code, with a search for lower electronic states, 6 runs (93 to 104 atoms): 28 to 311 s each on 16 vCPUs (AMD EPYC, Intel Xeon).", "a search for a fragment's poses with the learned potential PET-MAD (83 atoms): 1,193 s on 16 vCPUs (AMD EPYC).", "a search for a fragment's poses among spectators with the learned potential PET-MAD (104 atoms): 3,231 s on 16 vCPUs (Intel Xeon).", "r²SCAN+rVV10 single point on a slab in our DFT code, with a search for lower electronic states, 3 runs (93 to 104 atoms): 171 to 376 s each on 16 vCPUs (AMD EPYC, Intel Xeon).", "optB88-vdW single point on a slab in our DFT code, with a search for lower electronic states, 3 runs (93 to 104 atoms): 48 to 157 s each on 16 vCPUs (AMD EPYC, Intel Xeon).", "RPBE single point on a slab in our DFT code, with a search for lower electronic states, 3 runs (93 to 104 atoms): 44 to 82 s each on 16 vCPUs (Intel Xeon).", "rev-vdW-DF2 force constants of an adsorbate by finite differences in our DFT code, 2 runs (104 atoms): 375 to 383 s each on 16 vCPUs (AMD EPYC).", "rev-vdW-DF2 relaxation with a molecule's height held in our DFT code, with the learned potential PET-MAD choosing the steps (104 atoms): 186 s on 16 vCPUs (AMD EPYC)."]}